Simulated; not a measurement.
{"formula": "Sr2MgMoO6", "space_group": "I4/m", "property": "point defect", "of": {"defect": "interstitial H"}, "method": {"name": "HSE06 supercell at one k-point, with the atoms held where r²SCAN left them after a search in PBEsol, and corrected for its size", "program": "VASP 6.6.1, with our DFT code for the band gap and the permittivities, and pydefect 0.10.1 for the correction", "known_error": "This sort of defect wasn't checked systematically, but donors' levels deeper than 0.1 eV were 0.3 eV from measured ones on average, and anion vacancies' 0.5 eV."}, "notes": ["Charges from +1 to −1 were calculated, in a supercell of 60 atoms whose images lie 9.6 Å apart. There, at one mean-value k-point, away from Γ, VASP relaxed twelve defect structures with PBEsol, and then, with r²SCAN, the best at each charge that the defect held. A relaxation stops, often at its first step in the second functional, once it is predicted to gain under 4 meV more in the first or 8 meV in the second, and that gain is counted. One that runs out of steps may have up to 50 meV left. The size correction (after Kumagai and Oba) uses a static permittivity of 21 to 25 by axis.", "Only its likeliest places were calculated, so a lower one may have been missed. Only the nearest neighbours are listed, so longer bonds may be left out.", "In such a compound of Mo, HSE06's gap may be too wide as well as too narrow, and the levels' depths err with it.", "The remaining notes are on the crystal's structure and ground state.", "A measured crystal that otherwise matches it is reported with a distortion to a lower symmetry, which the calculated one lacks.", "The gap in r²SCAN is typically 20 to 30% too narrow, by our tests."], "caution": "Some of these results are doubtful; see the notes after them.", "values": {"host_band_gap_eV": 3.54, "stable_charges": [1, 0], "further_charges_may_be_stable": true, "transition_levels": [{"charges": "+1/0", "above_valence_band_eV": null, "below_conduction_band_eV": null}]}, "structure": {"cell": {"a": 5.559, "c": 7.96}, "sites": [["Sr", "4d", 0, 0.5, 0.25], ["Mg", "2a", 0, 0, 0], ["Mo", "2b", 0, 0, 0.5], ["O", "4e", 0, 0, 0.259], ["O", "8h", 0.2239, 0.2946, 0]], "relaxed_in": "r²SCAN", "starting_structure": "a calculated one from the Materials Project"}, "ground_state": {"method": "r²SCAN", "program": "our DFT code", "energy_above_hull_meV_per_atom": 0, "magnetic_order": "none"}, "notes_on_the_results": {"notes": ["VASP then ran HSE06 on two of the defect's structures and on the perfect cell, with the atoms held. Those are the states that were stable in r²SCAN or might become so, and the hybrid hasn't tested any other charge. The valence-band top is the perfect cell's highest level, moved by r²SCAN's step from its k-point to the true top, and the gap of 3.5 eV is HSE06's by our DFT code.", "As the Fermi level rises through the gap, the defect's charge goes from +1 to 0. (+1/0) isn't settled: at a charge of 0, the study in r²SCAN, with self-interaction taken out, traps its electron, and the hybrid binds it less than that study does, and by under 0.6 eV if at all, on a structure from that study. It isn't known whether the defect can turn negative.", "Counting from the valence-band top, the study from r²SCAN's energies, in the same gap, has (+1/0) at 2.89 eV. That study's energy at a charge of 0 isn't plain r²SCAN's, whose self-interaction tends to spread a carrier. The trapped electron's energy is taken from its orbital, as calculated in the same structure without that carrier.", "At a charge of +1, it has 1 O at 0.98 Å.", "With self-interaction taken out, the study in r²SCAN traps an electron 0.66 eV from the conduction-band bottom, at a charge of 0. Methods can differ by half an eV or more on such a carrier, even on one structure.", "These further numbers aren't settled. A state at a charge of 0 isn't counted, since a carrier is bound less than in r²SCAN with its self-interaction taken out. If it is counted, then by HSE06's own states, at +1 and 0, (+1/0) lies 0.32 eV below the conduction-band bottom.", "No starting structure put a second electron into the first one's distortion, so a state with two may lie lower than any here, which would deepen its level or add one."]}, "run_times": {"this_property": ["Our DFT code, r²SCAN single point (10 atoms, 4×4×4 k-mesh): 7 s on 4 vCPUs (AMD EPYC).", "Our DFT code, HSE06 single point with band energies (10 atoms, 4×4×4 k-mesh, bands at 3 k-points): 27 s on 16 vCPUs (AMD EPYC).", "Our DFT code, r²SCAN single point with band energies (10 atoms, 6×6×6 k-mesh, bands at 4 k-points): 8 s on 4 vCPUs (AMD EPYC).", "Our DFT code, r²SCAN DFPT Γ-point phonons, permittivity and Born charges with their ground state (10 atoms, 5×5×5 k-mesh, further k-points of its own for the field's response): 13 s on 16 vCPUs (AMD EPYC).", "pydefect, finite-size charge corrections, 19 runs: 2 to 7 s each on 4 vCPUs, summing to 63 s.", "Its runs, timed or not, include those on the perfect crystal, and the semilocal search for the defect's structures."]}}